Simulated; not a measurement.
{"formula": "Zr2RhAl3", "space_group": "R-3m", "property": "orbital make-up of the electronic states", "method": {"name": "r²SCAN, with Löwdin's projections of the states", "program": "our DFT code", "known_error": "In our tests on 61 crystals, our DFT code and VASP agreed within 0.05 eV on a centre and 1 point on a share nine times in ten, but another choice of orbitals often changes a share by 10 to 60% of itself, and typically moves a centre by 0.1 eV, or by 0.3 for an early metal's d and 0.7 for a metal's p."}, "notes": ["Our DFT code projects the states on free atoms' orbitals, made orthogonal by Löwdin's method, and our own script averages over energy, so counts and shares are approximate.", "A shell's centre is the mean energy of the middle 80% of its filled states, over all its element's atoms, and its marks are the means around their 10% and 90% points. Its count includes its share of the bonds, so a formally empty shell has one too.", "Energies are from the Fermi level, and states are counted down to −12 eV, or −17 for Zr 4d and Al 3p. A shell may have gaps between its marks, so its centre is a mean and needn't be a level. Weight in a distant band can pull a mark far out, and the centre too.", "Densities of states are of both spins, and are converged to about 5%, except beside narrow peaks and in dips. Those at the Fermi level are averaged over about 0.1 eV, so beside a steep edge they take in its tail.", "The rest of the states lies in shells that aren't named, such as most elements' outer s, or in no orbital, as between the atoms. Most metals' empty p shells aren't projected on, so their neighbours' counts and shares take in part of that weight."], "structure": {"cell": {"a": 5.302, "c": 12.621}, "sites": [["Zr", "6c", 0, 0, 0.372], ["Rh", "3a", 0, 0, 0], ["Al", "9d", 0.5, 0, 0.5]], "relaxed_in": "r²SCAN", "starting_structure": "a calculated one, made by putting other elements into a structure from the Materials Project or the Crystallography Open Database and relaxing it with the learned potential PET-OMat"}, "values": {"filled_shells": {"Zr 4d": {"electrons_per_atom": 3.0, "centre_eV": -1.7, "lower_mark_eV": -4.7, "upper_mark_eV": -0.2}, "Rh 4d": {"electrons_per_atom": 8.4, "centre_eV": -2.86, "lower_mark_eV": -4.4, "upper_mark_eV": -1.1}, "Al 3p": {"electrons_per_atom": 2.3, "centre_eV": -3.22, "lower_mark_eV": -6.9, "upper_mark_eV": -0.7}}, "states_at_the_fermi_level_per_eV_per_atom": 0.72, "mean_states_per_eV_per_atom_in_ranges_from_the_fermi_level": {"−1.5 to 0 eV": 0.73, "−0.3 to 0 eV": 0.9, "0 to 0.3 eV": 0.66, "0 to 1.5 eV": 0.52}, "shares_at_the_fermi_level_percent": {"Zr 4d": 61, "Al 3p": 17, "Rh 4d": 12, "the rest": 9}, "states_at_the_fermi_level_per_eV_per_atom_of_its_element": {"Zr 4d": 1.32, "Rh 4d": 0.53, "Al 3p": 0.25}}, "ground_state": {"method": "r²SCAN", "program": "our DFT code", "energy_above_hull_meV_per_atom": 8, "magnetic_order": "none"}, "notes_on_the_results": {"notes": ["Within 1.5 eV of the Fermi level the density of states, per eV and atom and averaged over about 0.1 eV, is highest (0.95) at −0.15 eV. It stays above half of that from −2.12 to +0.88 eV, which reaches beyond those 1.5 eV. Within 1.5 eV of the Fermi level it is lowest (0.27) at +1.25 eV.", "The remaining notes are on the crystal's structure and ground state.", "The crystal lies 8 meV per atom above another structure of this formula, one from Alexandria in space group P6_3/mmc."]}, "run_times": {"this_property": ["Our DFT code, r²SCAN single point with density of states (6 atoms, 8×8×8 k-mesh, 15×15×15 k-mesh for the density of states): 10 s on 16 vCPUs (AMD EPYC)."]}}